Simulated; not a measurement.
{"formula": "Ba3HoRu2O9", "space_group": "P6_3/mmc", "property": "altermagnetism and spin splitting", "method": {"name": "r²SCAN", "program": "our DFT code", "known_error": "Its classing of a given order agreed with a second analysis for all 137 antiferromagnets in our tests, so it is as sure as the calculated order and structure."}, "notes": ["The class leaves out the moments of the 4f electrons that are held in the core, and so holds only while those have no order of their own.", "The remaining notes are on the crystal's structure and ground state.", "Ho is calculated as trivalent, with its 4f electrons held in the core, so their moment and levels are left out. Its PAW file is pslibrary's, regenerated with an added f projector that was set by agreement with VASP.", "r²SCAN can choose the wrong magnetic order, or give one to a crystal that really has none."], "caution": "The crystal's structure or ground state is in some doubt; see the notes after the results.", "structure": {"cell": {"a": 5.903, "c": 14.422}, "sites": [["Ba", "2b", 0, 0, 0.25], ["Ba", "4f", "1/3", "2/3", 0.0974], ["Ho", "2a", 0, 0, 0], ["Ru", "4f", "1/3", "2/3", 0.6615], ["O", "6h", 0.5111, 0.0222, 0.25], ["O", "12k", 0.1754, 0.3508, 0.5881]], "relaxed_in": "r²SCAN", "starting_structure": "a measured one from the Crystallography Open Database"}, "values": {"is_altermagnet_without_4f_moments": false, "largest_spin_moment_within_a_sphere_without_4f_moments_μB": 1.36, "best_other_order_less_best_altermagnet_meV_per_magnetic_atom": -92}, "ground_state": {"method": "r²SCAN", "program": "our DFT code", "energy_above_hull_meV_per_atom": 0, "magnetic_order_without_4f_moments": "antiferromagnetic"}, "notes_on_the_results": {"notes": ["In the calculated order, spins are parallel out to 2.55 Å, and opposed in all of the Ru–Ru pairs at 5.77 Å and in none at 5.90 Å. The real crystal's pattern can be another.", "It isn't an altermagnet, since an inversion takes one spin's atoms to the other's, which makes the two spins' bands the same at every k-point. Of the orders that were searched, the best altermagnet lies 92 meV per Ru higher. That compares the best order of each sort on the structure and k-points of the search's rougher runs, and so leaves out what each gains by relaxing.", "The remaining notes are on the crystal's structure and ground state.", "Without a U, the gap in r²SCAN of a compound with moments on an open d shell can be several times too narrow.", "The ground state leaves out spin–orbit coupling, which is strong on Ru, and can change or remove the moments, and with them the order and any gap."]}}